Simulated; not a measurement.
{"subject": "A step of wet etching: the Si–C bond of SiF₃–CH₃, attacked in water by F⁻, with no further water molecules", "context": "The cluster is a free molecule that stands for one site of a low-k organosilicate, with no lattice to hold it. The etchant is met in ammonium fluoride and buffered HF. Clusters and etchants are crossed systematically, so this needn't be a workable etch, and one step's rate isn't a film's etch rate.", "cluster_smiles": "F[Si:1](F)(F)[CH3:2]", "etchant_smiles": "[F-:3]", "numbered_atoms": "1 is the centre, 2 leaves it, and 3 or an atom like it attacks. Protons on N, O, S and halogens are free to move, so the names are of the starting forms.", "total_charge": -1, "method": {"search": "A learned potential (OrbMol-v2), with a correction for the solvent that we fitted to DFT, searched at random for the complexes, intermediates and saddles, with protons passing directly or by way of the other molecules. It kept only paths on which the named etchant breaks the named bond, though a water may bind the centre too, and which leave the cluster's other bonds whole. So an attack by another of the molecules, on another bond or on a capping group may be faster. Most of that search ran on a quicker network that we taught to copy the potential, which then refined the lowest. All structures are closed shells, so no path by way of radicals, or of the solid's own electrons and holes, was searched.", "structures_and_vibrations": "B3LYP-D4 in PySCF, in a C-PCM continuum of water with SMD's radii (but at least 2 Å for metals), then converged the lowest candidates, followed each saddle downhill to both its ends by relaxations in short steps, and gave the vibrations, by differences of its forces. Its basis is def2-SVP on H to F, and def2-TZVP on heavier atoms without the main groups' f functions, with diffuse functions on N, chalcogens and halogens. Every structure, vibration and energy here is from DFT or beyond. ", "energies": "Final energies are single points by PySCF, in the def2-TZVPD basis with density fitting, in SMD's continuum of water at 25 °C, with SMD18's radii for Br and I and at least 2 Å for each metal. Elements past Kr have def2's scalar-relativistic core potentials, and there is no other relativity, no spin–orbit coupling and no counterpoise correction. The second continuum is C-PCM, with 1.2 times the van der Waals radii (1.32 Å for H, and at least 2.4 Å for metals) and no surface tensions. The values in a vacuum are on the same structures. There most ions with two or more negative charges don't bind their last electrons, which only the basis holds in. CCSD(T) is a composite estimate of its basis limit in a vacuum, with ωB97M-V's solvation energy added: Hartree–Fock in quadruple zeta, MP2's correlation extrapolated from triple and quadruple zeta (both by PySCF), and Psi4's DLPNO-CCSD(T) less its local MP2 in triple zeta, with its normal cut-offs, but for a tight one on pairs and looser ones on triples. The bases are jun-cc-pV(n+d)Z for H, B to F and Al to Cl, cc-pwCVnZ for the d block, and aug-cc-pwCVnZ less its highest diffuse shell for the heavier p block, with core potentials from Cu on. The d block's outer cores and the heavier p block's d shells are correlated, and other cores are frozen. On 14 small reactions of ours, the local approximation was 0.014 eV (0.6% of their mean size) from canonical CCSD(T) on average, and at most 0.04 eV (3%), and bound every complex a little too weakly.", "charges_and_bond_orders": "Charges, Wiberg's bond orders (both in intrinsic atomic orbitals) and frontier levels are ωB97M-V's in SMD. Atoms are numbered by their lines in that point's own structure, and angles are in degrees.", "free_energies": "A free energy adds to each method's energy the zero-point and thermal terms of a rigid rotor and harmonic oscillator, with Grimme's free-rotor entropy for soft modes, at 1 mol/L. Each state is the lowest arrangement that was found for it, with no symmetry number or entropy of conformers, so values are for one bond. Changes of conformer and of hydrogen bonds, the moves of protons away from an intermediate's centre or within the reactants' and products' complexes, and a metal's uptake of water are all taken to be fast.", "barriers_and_rates": "The barrier is the largest rise in free energy along the path, from the separate reactants, their complex, or any intermediate that is reached before that rise's top. B3LYP-D4, with estimated thermal terms, judges which minima off the path are so reached. But where such a minimum seemed deep enough to raise the barrier, and its way in lay within about 30 kJ/mol of that top, ωB97M-V at 25 °C settles it for all methods. Every method's barrier is along the path that is lowest by ωB97M-V, which needn't be its own lowest. Rates are Eyring's, with no tunnelling or recrossing. The continuum is that of pure water at 25 °C at every temperature, which is a rough stand-in for a hot or concentrated bath, and its own entropy is counted in the energy. Bringing molecules together costs a gas's entropy here, so a barrier from the separate reactants probably grows too fast with temperature, by roughly 15 kJ/mol in 100 K, and these rates give no reliable activation energy."}, "known_errors": "These calculations missed their check against measurements, in every method. On 31 measured rates of molecules in water, ωB97M-V's barriers are 13 kJ/mol (17%) off on average, which is over a hundredfold in rate. It orders 49 of 53 clearly different pairs of molecules' rates rightly, but its differences are about as far off as the measured ones are large. Against 19 etch rates of Si, Ge and their compounds, each taken as one site's barrier, it's 27 kJ/mol (30%) off, and orders only 16 of 21 clear pairs rightly, so it doesn't predict selectivities. Its 22 activation energies are 30 kJ/mol (51%) too low on average. No molecule tested an oxidation, fluoride's attack on Si, or any bond of Si or Ge but Si–O, and nothing tested HfO₂, ZrO₂, a low-k film or any III–V compound but AlN. The continuum alone hydrates a small ion too weakly, so with few waters the separate reactants lie too high, by tens of kJ/mol where there are none, and the levels above them are too low. The barrier can still be much higher, with so little water to carry a proton or hydrate the group that leaves. In our own tests, three new searches in place of the one, with an earlier and less thorough way of following them up, moved 102 barriers by 4 kJ/mol (6%) on average, 13 of them by over 10, and by at most 26. Converging and vibrating the structures again in a triple-zeta basis on every atom moved 21 smaller cases' barriers by 1.2 kJ/mol (1.4%) on average, and by at most 4. The forces leave out the grid's response. Adding it, on a finer grid, moved 34 structures' free energies by 0.3 kJ/mol on average (0.4% of a typical barrier), and by at most 3.", "separate_reactants": {"about": "The zero of every level is the cluster alone at 1 mol/L, and the etchant together with its waters at 1 mol/L, each in the continuum.", "cluster": {"centre": "Si2", "centre's_charge": 2.04, "centre's_neighbours": [{"atoms": "Si2–C1", "group": "CH₃, which leaves", "length_ang": 1.815, "bond_order": 0.85, "charge": -0.97}, {"atoms": "Si2–F3", "group": "F", "length_ang": 1.599, "bond_order": 0.65, "charge": -0.57, "hydrogen_bonds_accepted": 0, "angle_from_the_leaving_atom": 113}, {"atoms": "Si2–F4", "group": "F", "length_ang": 1.599, "bond_order": 0.65, "charge": -0.57, "hydrogen_bonds_accepted": 0, "angle_from_the_leaving_atom": 113}, {"atoms": "Si2–F5", "group": "F", "length_ang": 1.599, "bond_order": 0.65, "charge": -0.57, "hydrogen_bonds_accepted": 0, "angle_from_the_leaving_atom": 113}], "highest_filled_eV": -12.514, "lowest_empty_eV": 0.85}, "etchant_with_its_waters": {"molecules": "F⁻", "highest_filled_eV": -10.196}}, "mechanism": "associative: the centre takes a new group, and the bond breaks afterwards", "lowest_path_found": [{"point": "the reactants' complex", "molecules": "SiCH₃F₃ + F⁻", "free_energy_at_25_C_kJ_per_mol": {"ωB97M-V": 15.8, "PBE0-D3(BJ)": 15.1, "r²SCAN-D4": 13.5, "LC-ωPBE-D3(BJ)": 18.3, "CCSD(T)": 16.3, "ωB97M-V in C-PCM": 14.8}, "energy_without_thermal_terms_by_ωB97M-V_kJ_per_mol": -5.1, "centre": "Si2", "centre's_charge": 2.03, "centre's_neighbours": [{"atoms": "Si2–C5", "group": "CH₃, which leaves", "length_ang": 1.809, "bond_order": 0.86, "charge": -0.99}, {"atoms": "Si2–F1", "group": "F", "length_ang": 1.602, "bond_order": 0.65, "charge": -0.58, "hydrogen_bonds_accepted": 0, "angle_from_the_leaving_atom": 114}, {"atoms": "Si2–F3", "group": "F", "length_ang": 1.601, "bond_order": 0.65, "charge": -0.58, "hydrogen_bonds_accepted": 0, "angle_from_the_leaving_atom": 113}, {"atoms": "Si2–F4", "group": "F", "length_ang": 1.601, "bond_order": 0.65, "charge": -0.58, "hydrogen_bonds_accepted": 0, "angle_from_the_leaving_atom": 113}]}, {"point": "held point 1", "what": "No lower saddle was found for this part, in which Si2–F6 forms. In its place this is the structure relaxed with Si2–F6 held apart, from which DFT falls to the bonded side when it's let go.", "force_left_on_that_bond_eV_per_ang": 0.03, "free_energy_at_25_C_kJ_per_mol": {"ωB97M-V": 15.3, "PBE0-D3(BJ)": 17.3, "r²SCAN-D4": 13.1, "LC-ωPBE-D3(BJ)": 19.3, "CCSD(T)": 15.8, "ωB97M-V in C-PCM": 15.5}, "energy_without_thermal_terms_by_ωB97M-V_kJ_per_mol": -7.0, "note": "By ωB97M-V, with the thermal terms, it lies under a neighbouring minimum, and so is no barrier from that side.", "centre": "Si2", "centre's_charge": 2.03, "centre's_neighbours": [{"atoms": "Si2–C5", "group": "CH₃, which leaves", "length_ang": 1.814, "bond_order": 0.85, "charge": -0.97}, {"atoms": "Si2–F1", "group": "F", "length_ang": 1.608, "bond_order": 0.64, "charge": -0.58, "hydrogen_bonds_accepted": 0, "angle_from_the_leaving_atom": 112}, {"atoms": "Si2–F3", "group": "F", "length_ang": 1.6, "bond_order": 0.65, "charge": -0.58, "hydrogen_bonds_accepted": 0, "angle_from_the_leaving_atom": 115}, {"atoms": "Si2–F4", "group": "F", "length_ang": 1.6, "bond_order": 0.65, "charge": -0.58, "hydrogen_bonds_accepted": 0, "angle_from_the_leaving_atom": 115}, {"atoms": "Si2–F6", "group": "F", "length_ang": 3.279, "bond_order": 0.04, "charge": -0.96, "hydrogen_bonds_accepted": 0, "angle_from_the_leaving_atom": 72}]}, {"point": "intermediate 1", "what": "an adduct", "molecules": "SiCH₃F₄⁻", "free_energy_at_25_C_kJ_per_mol": {"ωB97M-V": -83.9, "PBE0-D3(BJ)": -80.2, "r²SCAN-D4": -88.5, "LC-ωPBE-D3(BJ)": -78.0, "CCSD(T)": -86.3, "ωB97M-V in C-PCM": -85.2}, "energy_without_thermal_terms_by_ωB97M-V_kJ_per_mol": -112.3, "centre": "Si2", "centre's_charge": 1.96, "centre's_neighbours": [{"atoms": "Si2–C5", "group": "CH₃, which leaves", "length_ang": 1.865, "bond_order": 0.77, "charge": -0.95}, {"atoms": "Si2–F1", "group": "F", "length_ang": 1.722, "bond_order": 0.49, "charge": -0.67, "hydrogen_bonds_accepted": 0, "angle_from_the_leaving_atom": 93}, {"atoms": "Si2–F3", "group": "F", "length_ang": 1.721, "bond_order": 0.49, "charge": -0.67, "hydrogen_bonds_accepted": 0, "angle_from_the_leaving_atom": 94}, {"atoms": "Si2–F4", "group": "F", "length_ang": 1.656, "bond_order": 0.59, "charge": -0.61, "hydrogen_bonds_accepted": 0, "angle_from_the_leaving_atom": 121}, {"atoms": "Si2–F6", "group": "F", "length_ang": 1.653, "bond_order": 0.59, "charge": -0.61, "hydrogen_bonds_accepted": 0, "angle_from_the_leaving_atom": 121}]}, {"point": "held point 2", "what": "No clearly lower saddle was found for this part, in which Si2–C5 breaks. So B3LYP-D4 held that bond at a series of lengths, and relaxed each structure from its neighbour, starting from an arrangement that the learned potential had searched for. This is that scan's highest point.", "scan's_lengths_ang": [1.88, 1.99, 2.12, 2.27, 2.42, 2.59, 2.76, 2.93, 3.1, 3.28, 3.45, 3.62, 3.79], "scan's_B3LYP-D4_energies_above_a_minimum_with_the_bond_whole_kJ_per_mol": [26.8, 32.7, 54.6, 88.8, 128.3, 168.5, 207.3, 240.7, 267.8, 287.4, 300.3, 307.8, 310.8], "free_energy_at_25_C_kJ_per_mol": {"ωB97M-V": 159.3, "PBE0-D3(BJ)": 167.1, "r²SCAN-D4": 151.7, "LC-ωPBE-D3(BJ)": 186.2, "CCSD(T)": 149.0, "ωB97M-V in C-PCM": 160.8}, "energy_without_thermal_terms_by_ωB97M-V_kJ_per_mol": 151.5, "centre": "Si2", "centre's_charge": 2.17, "centre's_neighbours": [{"atoms": "Si2–C5", "group": "CH₃, which leaves", "length_ang": 3.786, "bond_order": 0.11, "charge": -1.24}, {"atoms": "Si2–F1", "group": "F", "length_ang": 1.575, "bond_order": 0.67, "charge": -0.56, "hydrogen_bonds_accepted": 0, "angle_from_the_leaving_atom": 74}, {"atoms": "Si2–F3", "group": "F", "length_ang": 1.575, "bond_order": 0.67, "charge": -0.56, "hydrogen_bonds_accepted": 0, "angle_from_the_leaving_atom": 74}, {"atoms": "Si2–F4", "group": "F", "length_ang": 1.575, "bond_order": 0.67, "charge": -0.56, "hydrogen_bonds_accepted": 0, "angle_from_the_leaving_atom": 74}, {"atoms": "Si2–F6", "group": "F", "length_ang": 1.586, "bond_order": 0.66, "charge": -0.57, "hydrogen_bonds_accepted": 0, "angle_from_the_leaving_atom": 180}]}], "barrier": {"at_25_C_kJ_per_mol": {"ωB97M-V": 243.2, "PBE0-D3(BJ)": 247.3, "r²SCAN-D4": 240.2, "LC-ωPBE-D3(BJ)": 264.2, "CCSD(T)": 235.3, "ωB97M-V in C-PCM": 246.0}, "range_over_the_methods_kJ_per_mol": 28.9, "that_range_as_percent_of_ωB97M-V's_barrier": 12, "by_ωB97M-V_it_runs": "from intermediate 1 to held point 2", "its_parts_by_ωB97M-V_kJ_per_mol": {"energy_in_a_vacuum": 286.4, "the_continuum": -22.6, "zero_point_energy": -14.1, "thermal_enthalpy": 3.6, "minus_T_times_entropy": -10.1}, "the_same_rise_by_the_structures'_B3LYP-D4_kJ_per_mol": 290.2}, "rates": [{"celsius": 25, "barrier_by_ωB97M-V_kJ_per_mol": 243.2, "log10_of_the_rate_per_second_with_1_mol_per_L_of_etchant": {"ωB97M-V": -29.8, "PBE0-D3(BJ)": -30.5, "r²SCAN-D4": -29.3, "LC-ωPBE-D3(BJ)": -33.5, "CCSD(T)": -28.4, "ωB97M-V in C-PCM": -30.3}, "log10_of_the_dilute_rate_constant_from_the_separate_reactants_by_ωB97M-V_L_per_mol_s": -15.1}, {"celsius": 80, "barrier_by_ωB97M-V_kJ_per_mol": 241.7, "log10_of_the_rate_per_second_with_1_mol_per_L_of_etchant": {"ωB97M-V": -22.9, "PBE0-D3(BJ)": -23.5, "r²SCAN-D4": -22.4, "LC-ωPBE-D3(BJ)": -26.0, "CCSD(T)": -21.7, "ωB97M-V in C-PCM": -23.3}}], "net_reaction": {"about": "That bond's reaction with the neutral reagent, between separate molecules in the continuum with no explicit water, each at 1 mol/L but for water, which is pure. Against eight measured equilibria, ωB97M-V's net reactions are 28 kJ/mol (109%) too favourable for the four in which HF replaces a borate's OH, and 6 (47%) off on average for the rest. Against the NBS tables (Wagman et al., J. Phys. Chem. Ref. Data 11, Suppl. 2, 1982), ωB97M-V in SMD hydrates a lone HF 14 kJ/mol (43%) too weakly, and a water 4 kJ/mol (16%) too strongly, which by itself makes the side with HF too high.", "smiles": "C[Si](F)(F)F + F >> C + F[Si](F)(F)F", "free_energy_at_25_C_kJ_per_mol": {"ωB97M-V": -93.1, "PBE0-D3(BJ)": -87.0, "r²SCAN-D4": -101.4, "LC-ωPBE-D3(BJ)": -85.7, "CCSD(T)": -99.3, "ωB97M-V in C-PCM": -100.1}, "energy_without_thermal_terms_by_ωB97M-V_kJ_per_mol": -92.0}, "starts_in_the_search": 12865, "doubts": ["Some of these results are doubtful; see the notes after them."], "series": ["Si–CH₃, with OH or F on the centre, in which what changes is the number of F groups on the centre", "SiF₃ bound to an organic group, in which what changes is the group that leaves", "SiF₃ bound to a bridging C, in which what changes is the group that leaves", "SiF₃–CH₃ with each etchant"], "structures_ang": {"the separate cluster": ["C -0.373 -0.771 -0.523", "Si 0.302 0.623 0.422", "F 0.434 0.323 1.987", "F 1.766 1.061 -0.048", "F -0.587 1.948 0.321", "H 0.281 -1.651 -0.417", "H -0.444 -0.506 -1.590", "H -1.378 -1.027 -0.152"], "the reactants' complex": ["F 1.105 0.969 1.963", "Si 0.110 0.111 1.046", "F 0.244 -1.390 1.587", "F -1.357 0.579 1.487", "C 0.410 0.263 -0.731", "F -1.913 -1.403 -2.064", "H 0.356 1.320 -1.036", "H 1.409 -0.129 -0.979", "H -0.365 -0.319 -1.272"], "held point 1": ["F 0.949 0.779 1.960", "Si 0.008 0.038 0.887", "F 0.074 -1.499 1.328", "F -1.461 0.553 1.256", "C 0.535 0.372 -0.815", "F -2.020 -1.556 -1.137", "H 0.500 1.455 -1.017", "H 1.566 0.016 -0.969", "H -0.150 -0.158 -1.493"], "intermediate 1": ["F 0.012 0.214 -1.895", "Si 0.434 0.547 -0.259", "F 0.962 1.053 1.298", "F -0.173 2.072 -0.478", "C -0.628 -0.837 0.403", "F 2.017 0.297 -0.665", "H -1.676 -0.491 0.432", "H -0.599 -1.717 -0.257", "H -0.348 -1.138 1.422"], "held point 2": ["F 1.171 -0.025 -1.677", "Si 1.204 1.166 -0.646", "F 1.740 0.736 0.771", "F -0.162 1.949 -0.573", "C -1.328 -1.293 0.721", "F 2.263 2.200 -1.216", "H -2.303 -0.816 0.966", "H -1.571 -2.105 0.000", "H -1.013 -1.813 1.654"]}, "notes_on_the_results": {"doubts": ["The highest point of the climb is held point 2, and no saddle, so the barrier is only a rough one.", "The structures' own method gives a barrier 47 kJ/mol higher, so ωB97M-V's own saddle may lie elsewhere."]}, "run_times": ["search by a learned potential (OrbMol-v2) plus a model of solvation, 2 runs (9 atoms): 431 to 964 s each on 16 vCPUs (AMD EPYC, Intel Xeon).", "convergence of saddles, with the descents to their ends, by B3LYP-D4 in C-PCM water, in PySCF, 2 runs (9 atoms): 159 to 324 s each on 4 vCPUs (AMD EPYC, Intel Xeon).", "relaxation of the lowest candidates by B3LYP-D4 in C-PCM water, in PySCF, 8 runs (1 to 9 atoms): 10 to 394 s each on 4 vCPUs (AMD EPYC, Intel Xeon).", "vibrations by B3LYP-D4 in C-PCM water, in PySCF, 9 runs (2 to 9 atoms): 7 to 123 s each on 4 vCPUs (AMD EPYC, Intel Xeon).", "def2-TZVPD single points in PySCF, in four functionals in SMD water, and in ωB97M-V also in C-PCM and a vacuum, 10 runs (1 to 9 atoms): 8 to 143 s each on 4 vCPUs (AMD EPYC, Intel Xeon).", "relaxed scan of a bond by B3LYP-D4 in C-PCM water, in PySCF (9 atoms): 203 s on 4 vCPUs (Intel Xeon).", "search by a learned potential (OrbMol-v2) plus a model of solvation, 4 runs (2 to 8 atoms): 11 to 22 s each on 4 vCPUs (AMD EPYC, Intel Xeon)."]}